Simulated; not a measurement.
{"material": "amorphous Ge₂₆Se₆₅Te₉", "family": "selector and phase-change alloys", "design": {"base": "Se", "second": "Te", "second_percent": 9, "third": "Ge", "third_percent": 26, "fourth": null, "fourth_percent": 0}, "nominal_atomic_percent": {"Ge": 26.0, "Se": 65.0, "Te": 9.0}, "method": "One cell of this glass, which learned potentials quenched from the melt and DFT then relaxed. One cell's values scatter about the glass's. The melts were cooled under a load, which was chosen to bring six trial glasses near their measured densities. So fast a quench leaves more disorder than a real glass has, and the composition may really crystallise or unmix. VASP then calculated the cells in r²SCAN+rVV10 at one k-point, without spin. A cell counts as relaxed if no force is over 0.15 eV/Å. A learned potential proposes how the ions follow a strain or a field, and directions in which it slides are pinned. That can leave one cell's modulus a fifth too high. The moduli are Voigt's averages, an upper bound. Neighbours are counted within 0.4 Å of the sum of their covalent radii but not across four-membered rings, and their means are over the atoms. The mean bond length averages each kind of bond's median. The formation energy is from the elements' crystals and molecules, whose runs had their own cutoff and k-meshes, with no correction. The electrons' responses are plain r²SCAN's. The spectrum is of independent electrons on a finer mesh, with the empty bands raised by HSE06's shift. Tauc's line is fitted where α is 100,000 to 400,000 per cm. The index is at 1550 nm, from that spectrum alone. The index leaves out the defects' absorption, below the Tauc gap or under 0.25 eV in r²SCAN. A nearly gapless cell's index can be a fifth from the others'.", "check_against_measurements": {"summary": "Against measurements on chalcogenide films and glasses, this method's mean error, and its root-mean-square error in a change, were: density 3% low and 4% (32 cases, and 1 with no value); Young's modulus 14% low and 20% (32 cases); index 7% high and 11% (18 cases); dielectric constant κ 4% high and 24% (8 cases, and 2 with no value); Tauc gap 22% low and 29% (27 cases). Over amorphous materials of all sorts, they were 1% high and 2% for 50 bond lengths, and 1% high and 13% for 53 coordination numbers. Between like materials the Tauc gap did no better than predicting no change. There were too few cases to judge dielectric constant κ. No formation energy or thermal conductivity was compared.", "properties": {"density": {"bar": "met", "least_change_taken_as_resolved": "10%"}, "Young's modulus": {"bar": "missed, with an error in a change of 20%, against a bar of 13% and 44% for predicting no change", "least_change_taken_as_resolved": "22%"}, "refractive index": {"bar": "missed, with an error in a change of 11%, against a bar of 3.5% and 22% for predicting no change", "least_change_taken_as_resolved": "13%"}, "mean bond length": {"bar": "missed, with an error in a change of 2.7% among films, against a bar of 2% and 22% for predicting no change", "least_change_taken_as_resolved": "4%"}, "mean coordination number": {"bar": "missed, with an error in a change of 13% (15% among films), against a bar of 10% and 69% for predicting no change", "least_change_taken_as_resolved": "17%"}}, "failed": {"Tauc gap, between like materials": "an error in a change of 29%, against a bar of 9% and 24% for predicting no change"}}, "atoms_in_the_cell": {"Ge": 26, "Se": 65, "Te": 9}, "density_g_per_cm3": 4.174, "youngs_modulus_gpa": 8.101, "mean_coordination": 2.52, "mean_bond_length_angstrom": 2.407, "formation_energy_ev_per_atom": -0.137, "refractive_index": 2.486, "tauc_gap_ev": 1.513, "bulk_modulus_gpa": 8.464, "shear_modulus_gpa": 3.022, "hse06_gap_between_levels_at_gamma_ev": 1.739, "failures": ["It gave no response to a field. The electrons didn't reach self-consistency."], "structure_from_the_learned_potential": {"cubic_cell_side_angstrom": 14.668, "positions_angstrom": {"Ge": [[7.343, 6.871, 7.039], [10.949, 14.019, 9.348], [3.261, 10.847, 6.255], [2.248, 12.188, 8.873], [4.76, 7.595, 5.774], [10.916, 3.033, 2.381], [13.798, 4.489, 0.703], [0.525, 3.097, 6.338], [11.087, 10.573, 10.407], [8.167, 5.758, 13.746], [8.953, 12.546, 0.961], [4.192, 13.674, 4.074], [3.479, 1.782, 4.86], [2.428, 6.161, 11.513], [1.609, 12.855, 11.732], [10.768, 10.092, 2.817], [10.272, 8.181, 8.664], [0.147, 5.409, 9.069], [11.995, 11.655, 5.539], [13.522, 8.098, 1.202], [3.286, 1.184, 1.356], [13.967, 4.59, 3.215], [9.497, 12.906, 12.411], [12.462, 2.846, 8.815], [5.266, 7.667, 12.97], [1.239, 13.212, 0.036]], "Se": [[8.01, 12.969, 3.059], [3.64, 2.994, 2.84], [8.559, 6.546, 9.041], [10.939, 1.048, 3.678], [14.54, 2.449, 4.147], [8.651, 3.644, 1.881], [10.592, 10.831, 12.686], [6.28, 1.842, 14.218], [1.525, 10.773, 10.613], [8.819, 13.342, 10.206], [9.208, 10.272, 9.019], [3.915, 2.188, 13.986], [9.66, 11.785, 5.877], [12.267, 11.855, 3.163], [5.82, 5.57, 13.986], [11.887, 8.342, 10.405], [2.08, 4.353, 9.985], [12.879, 4.726, 10.252], [4.651, 13.953, 1.754], [1.0, 0.56, 1.259], [7.539, 12.834, 13.743], [12.915, 6.421, 14.289], [12.864, 13.709, 6.323], [8.789, 7.665, 12.49], [14.429, 1.695, 8.092], [3.487, 8.783, 14.063], [4.44, 11.664, 8.128], [8.58, 6.113, 5.136], [9.354, 10.189, 0.924], [2.108, 14.297, 9.917], [9.155, 9.891, 4.551], [5.485, 0.565, 5.349], [0.581, 7.72, 9.139], [7.352, 3.596, 11.068], [4.41, 7.247, 10.794], [4.525, 11.352, 4.31], [5.244, 5.806, 7.274], [10.676, 0.095, 13.275], [7.077, 9.184, 13.007], [9.282, 5.824, 1.165], [6.545, 9.034, 6.452], [14.302, 5.231, 6.75], [4.831, 6.706, 3.562], [2.371, 5.702, 13.855], [12.58, 12.328, 9.729], [11.664, 4.842, 3.723], [4.567, 9.901, 1.207], [1.037, 7.499, 2.027], [0.494, 7.526, 11.484], [0.893, 11.295, 1.403], [2.081, 14.535, 4.722], [11.51, 1.408, 10.455], [9.219, 4.059, 12.421], [11.331, 7.756, 6.586], [11.057, 13.67, 0.656], [11.16, 3.434, 6.93], [11.827, 8.003, 2.898], [2.65, 8.566, 6.189], [7.987, 0.869, 7.874], [2.893, 3.228, 6.614], [0.512, 6.469, 4.065], [12.205, 2.751, 0.397], [10.661, 14.46, 7.03], [14.315, 13.376, 12.946], [3.227, 12.952, 13.45]], "Te": [[6.251, 8.362, 2.266], [8.403, 0.771, 3.733], [13.696, 10.335, 14.553], [7.855, 3.69, 5.336], [6.849, 1.236, 11.866], [8.781, 3.172, 7.976], [13.152, 9.549, 6.688], [0.91, 11.882, 6.651], [1.032, 3.545, 13.85]]}}, "structure_relaxed_by_dft": {"cubic_cell_side_angstrom": 14.813, "positions_angstrom": {"Ge": [[7.411, 6.968, 7.155], [11.121, 14.219, 9.426], [3.281, 10.823, 6.257], [2.209, 12.187, 8.921], [4.862, 7.587, 5.745], [10.969, 3.093, 2.398], [13.873, 4.567, 0.68], [0.5, 3.189, 6.349], [11.165, 10.767, 10.494], [8.305, 5.948, 13.936], [9.172, 12.572, 0.956], [4.1, 13.8, 4.145], [3.374, 1.781, 4.85], [2.395, 6.244, 11.626], [1.552, 12.92, 11.819], [10.944, 10.205, 2.885], [10.284, 8.328, 8.801], [0.147, 5.519, 9.12], [12.132, 11.795, 5.618], [13.62, 8.168, 1.229], [3.235, 1.115, 1.326], [14.067, 4.61, 3.183], [9.705, 13.159, 12.542], [12.703, 2.877, 8.915], [5.309, 7.768, 13.118], [1.176, 13.286, 0.015]], "Se": [[8.2, 13.056, 3.053], [3.52, 2.951, 2.795], [8.544, 6.711, 9.217], [10.843, 1.152, 3.762], [14.601, 2.464, 4.201], [8.721, 3.749, 1.84], [10.763, 11.058, 12.781], [6.285, 2.062, 14.622], [1.446, 10.831, 10.701], [8.97, 13.7, 10.35], [9.267, 10.461, 9.129], [3.953, 2.141, 14.133], [9.799, 12.009, 5.918], [12.459, 11.962, 3.232], [5.956, 5.663, 14.056], [11.918, 8.511, 10.531], [2.124, 4.505, 9.994], [13.069, 4.757, 10.342], [4.546, 13.994, 1.797], [0.936, 0.506, 1.201], [7.752, 12.984, 13.914], [12.912, 6.503, 14.48], [13.084, 13.828, 6.392], [8.875, 7.888, 12.696], [14.668, 1.765, 8.139], [3.499, 8.858, 14.178], [4.383, 11.522, 8.228], [8.769, 6.136, 5.352], [9.615, 10.215, 0.925], [2.08, 14.31, 9.963], [9.317, 10.061, 4.612], [5.388, 0.6, 5.351], [0.479, 7.844, 9.259], [7.688, 3.539, 11.336], [4.389, 7.355, 10.955], [4.566, 11.485, 4.363], [5.321, 5.867, 7.351], [10.892, 0.131, 13.539], [7.085, 9.33, 13.161], [9.323, 5.991, 1.281], [6.59, 9.101, 6.418], [14.431, 5.331, 6.794], [5.1, 6.603, 3.583], [2.373, 5.648, 13.941], [12.705, 12.479, 9.787], [11.765, 4.873, 3.745], [4.38, 9.863, 1.37], [0.99, 7.449, 1.953], [0.426, 7.574, 11.597], [0.843, 11.378, 1.402], [1.966, 14.666, 4.758], [11.745, 1.446, 10.551], [9.481, 4.302, 12.643], [11.359, 7.853, 6.745], [11.294, 13.696, 0.682], [11.399, 3.426, 7.005], [12.062, 8.135, 3.04], [2.713, 8.545, 6.003], [8.271, 0.806, 7.637], [2.871, 3.33, 6.549], [0.472, 6.49, 4.028], [12.326, 2.764, 0.465], [10.859, 14.626, 7.085], [14.395, 13.406, 13.045], [3.163, 13.029, 13.553]], "Te": [[6.236, 8.464, 2.283], [8.367, 0.755, 3.277], [13.838, 10.367, 14.675], [8.031, 3.745, 5.531], [7.27, 1.284, 12.454], [9.079, 3.107, 8.068], [13.197, 9.658, 6.812], [0.932, 11.859, 6.657], [0.912, 3.57, 13.961]]}}, "run_times": ["melt and quench on a learned NEP in LAMMPS, and an anneal on PET-MAD-S 1.6, 6 runs (100 atoms): 822 to 862 s each on 4 vCPUs (Intel Xeon).", "r²SCAN+rVV10 relaxation in VASP, 6 runs (100 atoms): 465 to 1,928 s each on 16 vCPUs (AMD EPYC).", "r²SCAN response to a field in VASP, 3 runs (100 atoms): 2,319 to 4,218 s each on 16 vCPUs (AMD EPYC).", "r²SCAN+rVV10 force constants in VASP, 3 runs (100 atoms): 504 to 1,099 s each on 16 vCPUs (AMD EPYC, Intel Xeon).", "r²SCAN+rVV10 elastic constants in VASP, 6 runs (100 atoms): 1,022 to 1,694 s each on 16 vCPUs (AMD EPYC, Intel Xeon).", "HSE06 levels in VASP, 4 runs (100 atoms): 189 to 341 s each on 16 vCPUs (AMD EPYC, Intel Xeon).", "r²SCAN optical spectrum in VASP, 4 runs (100 atoms): 625 to 763 s each on 16 vCPUs (AMD EPYC).", "r²SCAN response to a field in VASP, with no result: 6,565 s on 16 vCPUs (AMD EPYC)."]}